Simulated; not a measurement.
{"case": "In in place of Si at the interface of SiO₂ on Si(001), abrupt model", "method": "The results below are calculated by density functional theory, and not measured. Each follows the name of its functional. The learned potential PET-MAD relaxed 282 starting structures. From its lowest and displacements of the best, r²SCAN in our DFT code (PAW, 500 eV, Gaussian smearing of 0.1 eV) relaxed 34 to 0.02 eV/Å on a shifted 3×3 k-mesh, and gave the listed sites' values on 6×6. The slab has a dipole correction. Its two ends are held, at the distance that PET-MAD's relaxation or else the clean cell gave, unless r²SCAN's stress across it was over 0.3 GPa and so reset that. HSE06, also in our DFT code, ran on the whole cell at r²SCAN's structures. Its value is its difference from r²SCAN on 3×3, added to r²SCAN's. Taking that on 2×2 instead moves the energies and shifts that are given by up to 0.02 eV. For the lower density, only each region's lowest site, and any undistorted rival of a distorted one, were relaxed again by r²SCAN in a wider cell, with spin where they had it and values on 2×2. The meshes leave a change of under about 0.03 eV between the densities unresolved. A site has spin only where a moment is given. Nothing has spin–orbit coupling.", "check_against_measurements": "This method failed its check against measurements: at Si/SiO₂, r²SCAN missed six segregation energies from silicon's interior by 0.46 eV (root mean square), binding all five donors and acceptors 0.4 to 0.5 eV too weakly, and HSE06 did no better. Four energies that involve the oxide's interior put the dopant 2.5 to 4.6 eV too high there, and five potential steps missed measured changes in the band offset, mostly at unknown densities of dopant, by 1.06 eV, against 0.64 eV for guessing no change. No measurement tested the offsets themselves, which site is lowest, or any interface but SiO₂ on Si and on SiC.", "numerical_checks": "In 13 cases at insulators, r²SCAN single points in VASP came within 0.06 eV of our DFT code's for one segregation energy each and any shift, and a finer k-mesh moved those by up to 0.03 eV. A longer search found one lower site for that energy, of N by 0.18 eV, and a form of Se in Si that only a dense sheet can take.", "limits": "This is one ordered interface at 0 K, with one dopant atom in each cell. It has no steps, dislocations, vacancies, clusters or second phases, which can dominate a real sample, and nothing tests whether so much of the dopant would dissolve.", "interface": "Calculated figures here are r²SCAN's, unless another method is named. The slab has 29 Å of Si(001), at r²SCAN's lattice constant (a = 5.444 Å), under 15 Å of SiO₂. The oxide is one small network of SiO₄ tetrahedra, of about 2.2 g/cm³ on average, which stands in for the glass but repeats with the cell. The middle of its widest cage is about 2.9 Å from the nearest atom. No bond dangles, and hydrogen closes both outer faces. The cell has four Si atoms that bond both to O and to the semiconductor, with which they are counted. They lie in one plane, and each has two O neighbours. Two O atoms each bridge two of them. It is from 288 networks that were annealed by switching bonds under a model of springs. Of the denser ones with this bonding, the learned potential PET-MAD picked and annealed four of low energy, and r²SCAN's energies chose among those. A real interface has many local structures, and this is only one. It was relaxed in r²SCAN with its top free, and its outer atoms at both ends are held from then on. Two dozen coolings of 3 ps with PET-MAD, which began at 700 to 1900 K, reached no lower structure (by more than 0.015 eV, once r²SCAN had relaxed the nearest).", "definitions": "The segregation energy is that of the cell with In on the lowest site found at the interface, less that with it on the lowest found in one side's interior, both in place of Si. It is negative where the dopant prefers the interface, which reaches from about 3.9 Å under the boundary to 4.3 Å over it. The boundary is the height at which Si, below, meets SiO₂. The energies in sites count from that lowest site at the interface. Every cell is neutral and has one dopant, so in an interior too the dopants form a sheet. Its carriers can pass to the other side, 1 to 2 nm away, so that reference isn't a bulk crystal's at a set Fermi level. The shift, or potential step, is the rise that the dopant gives to the bands of SiO₂ against those of Si, from the electrostatic potential at each side's deep atoms. In was also tried in place of O or as an interstitial, with DFT only where the potential put that near the lowest. Sites that replace different atoms are compared at the chemical potentials that the crystals Si and SiO₂ set, which is the oxygen-poor limit, with silica or germania in the quartz form.", "warnings": ["Some of these results are doubtful; see the notes after them."], "dopant_density_in_1e14_per_cm2": 1.69, "segregation_energy_eV": {"from the interior of Si": {"r2SCAN": -0.1, "HSE06": -0.11}, "from the interior of SiO₂": {"r2SCAN": null, "HSE06": null}}, "potential_step_eV": {"r2SCAN": 0.16, "HSE06": 0.16}, "lowest_site_at_the_interface": {"relaxed_in": "r2SCAN", "place": "the third atomic layer of Si", "sort": "in place of Si", "height_over_the_boundary_A": -3.1, "neighbours": "4 Si at 2.51 to 2.61 Å", "replaces_atom": 11}, "partition_energy_eV": {"inside SiO₂ less inside Si": {"r2SCAN": null, "HSE06": null}}, "at_a_lower_density_in_r2SCAN": {"dopant_density_in_1e14_per_cm2": 0.42, "segregation_energy_eV": {"from the interior of Si": -0.2, "from the interior of SiO₂": null}, "potential_step_eV": 0.13, "neighbours_at_the_interface": "4 Si at 2.53 to 2.57 Å"}, "sites": [{"relaxed_in": "r2SCAN", "place": "the interior of Si", "sort": "in place of Si", "height_over_the_boundary_A": -12.7, "neighbours": "4 Si at 2.53 to 2.54 Å", "replaces_atom": 40, "counts_as_the_interface": false, "energy_eV": {"r2SCAN": 0.1, "HSE06": 0.11}}, {"relaxed_in": "r2SCAN", "place": "the sixth atomic layer of Si", "sort": "in place of Si", "height_over_the_boundary_A": -7.3, "neighbours": "4 Si at 2.53 to 2.55 Å", "replaces_atom": 21, "counts_as_the_interface": false, "energy_eV": {"r2SCAN": 0.04}}, {"relaxed_in": "r2SCAN", "place": "the third atomic layer of Si", "sort": "in place of Si", "height_over_the_boundary_A": -3.1, "neighbours": "4 Si at 2.50 to 2.60 Å", "replaces_atom": 9, "counts_as_the_interface": true, "energy_eV": {"r2SCAN": 0.07, "HSE06": 0.05}, "potential_step_eV": {"r2SCAN": 0.2, "HSE06": 0.2}}, {"relaxed_in": "r2SCAN", "place": "the third atomic layer of Si", "sort": "in place of Si", "height_over_the_boundary_A": -3.1, "neighbours": "4 Si at 2.51 to 2.61 Å", "replaces_atom": 11, "counts_as_the_interface": true, "energy_eV": {"r2SCAN": 0.0, "HSE06": 0.0}, "potential_step_eV": {"r2SCAN": 0.16, "HSE06": 0.16}}, {"relaxed_in": "r2SCAN", "place": "the second atomic layer of Si", "sort": "in place of Si", "height_over_the_boundary_A": -1.7, "neighbours": "4 Si at 2.52 to 2.56 Å", "replaces_atom": 5, "largest_move_of_another_atom_A": 0.6, "counts_as_the_interface": true, "energy_eV": {"r2SCAN": 0.19}, "potential_step_eV": {"r2SCAN": -0.11}}, {"relaxed_in": "r2SCAN", "place": "the second atomic layer of Si", "sort": "in place of Si", "height_over_the_boundary_A": -1.7, "neighbours": "4 Si at 2.52 to 2.56 Å", "replaces_atom": 8, "counts_as_the_interface": true, "energy_eV": {"r2SCAN": 0.11}, "potential_step_eV": {"r2SCAN": -0.06}}, {"relaxed_in": "r2SCAN", "place": "the first atomic layer of Si", "sort": "in place of Si", "height_over_the_boundary_A": -0.3, "neighbours": "2 O at 2.01 to 2.04 Å and 2 Si at 2.62 Å", "replaces_atom": 4, "counts_as_the_interface": true, "energy_eV": {"r2SCAN": 0.97}, "potential_step_eV": {"r2SCAN": 1.05}}, {"relaxed_in": "r2SCAN", "place": "the interior of SiO₂", "sort": "in place of Si", "height_over_the_boundary_A": 6.7, "neighbours": "4 O at 1.97 to 2.04 Å", "replaces_atom": 97, "moment_muB": {"r2SCAN": 0.5}, "counts_as_the_interface": false, "energy_eV": {"r2SCAN": 5.44}, "raises_the_upper_ends_levels_against_the_lowers_by_eV": {"r2SCAN": 2.72}}, {"relaxed_in": "r2SCAN", "place": "the interior of SiO₂", "sort": "in place of Si", "height_over_the_boundary_A": 8.9, "neighbours": "4 O at 2.01 to 2.03 Å", "replaces_atom": 107, "counts_as_the_interface": false, "energy_eV": {"r2SCAN": 5.46}, "raises_the_upper_ends_levels_against_the_lowers_by_eV": {"r2SCAN": 2.85}}, {"relaxed_in": "r2SCAN", "place": "the interior of SiO₂", "sort": "as an interstitial", "height_over_the_boundary_A": 10.5, "neighbours": "2 O at 2.64 to 2.89 Å", "moment_muB": {"r2SCAN": 0.8}, "counts_as_the_interface": false, "energy_eV": {"r2SCAN": 0.91}, "raises_the_upper_ends_levels_against_the_lowers_by_eV": {"r2SCAN": -1.78}}], "change_in_an_electrons_potential_energy": {"about": "In r²SCAN, with the dopant on that lowest site: the median over the other atoms in slices of 4 Å, against the deep atoms of Si.", "height_over_the_boundary_A": [-29, -26, -22, -18, -14, -10, -6, -1, 3, 7, 10, 14], "eV": [0.0, 0.0, 0.0, 0.0, 0.01, 0.02, 0.07, 0.11, 0.18, 0.17, 0.16, 0.16]}, "why_null": ["For r²SCAN's segregation energy from SiO₂, HSE06's segregation energy from SiO₂, r²SCAN's partition energy, HSE06's partition energy and the lower density's energy from SiO₂: inside SiO₂ the dopant trades charge with Si, so that its energy there is largely that of charging the slab, and depends on its depth."], "structures": {"about": "Cartesian positions in Å, both relaxed in r²SCAN. The doped one has the lowest site at the interface, and began from PET-MAD's relaxed structure. Atoms count from 1.", "cell": [[7.6995, 0.0, 0.0], [0.0, 7.6995, 0.0], [0.0, 0.0, 59.0747]], "boundary_z": 36.48, "held_atoms": [81, 82, 83, 84, 85, 86, 87, 88, 89, 90, 91, 92, 93, 94, 95, 96, 103, 106, 109, 113, 117, 118, 119, 120, 122, 126, 132, 148, 150, 155], "clean": ["Si 3.843 2.349 35.931", "Si 3.910 5.507 36.017", "Si 7.666 1.525 35.892", "Si 0.000 6.081 36.007", "Si 5.747 1.912 34.605", "Si 5.798 5.778 34.652", "Si 1.916 1.953 34.639", "Si 1.952 5.795 34.719", "Si 5.817 3.858 33.279", "Si 5.726 7.686 33.264", "Si 1.970 0.003 33.310", "Si 1.887 3.890 33.304", "Si 3.845 3.860 31.965", "Si 3.836 7.684 31.887", "Si 0.009 0.011 31.967", "Si 0.009 3.881 31.897", "Si 3.846 1.942 30.580", "Si 3.842 5.756 30.556", "Si 0.011 1.927 30.582", "Si 0.001 5.809 30.562", "Si 5.778 1.935 29.223", "Si 5.774 5.785 29.205", "Si 1.927 1.933 29.210", "Si 1.921 5.780 29.196", "Si 5.781 3.855 27.851", "Si 5.770 0.014 27.851", "Si 1.930 0.010 27.845", "Si 1.918 3.853 27.842", "Si 3.852 3.856 26.491", "Si 3.852 0.011 26.482", "Si 7.698 0.009 26.491", "Si 7.697 3.853 26.480", "Si 3.851 1.935 25.123", "Si 3.852 5.781 25.127", "Si 7.698 1.928 25.121", "Si 7.698 5.783 25.127", "Si 5.774 1.931 23.760", "Si 5.775 5.781 23.764", "Si 1.925 1.932 23.763", "Si 1.925 5.781 23.766", "Si 5.775 3.856 22.401", "Si 5.774 0.005 22.401", "Si 1.926 0.005 22.403", "Si 1.924 3.857 22.403", "Si 3.849 3.856 21.041", "Si 3.849 0.005 21.039", "Si 0.000 0.005 21.041", "Si 0.000 3.856 21.040", "Si 3.850 1.930 19.680", "Si 3.849 5.779 19.678", "Si 0.000 1.930 19.680", "Si 0.000 5.780 19.679", "Si 5.775 1.929 18.319", "Si 5.775 5.779 18.318", "Si 1.925 1.929 18.318", "Si 1.925 5.779 18.317", "Si 5.775 3.854 16.957", "Si 5.775 0.004 16.957", "Si 1.925 0.004 16.957", "Si 1.925 3.854 16.956", "Si 3.850 3.853 15.596", "Si 3.850 0.003 15.595", "Si 0.000 0.003 15.596", "Si 0.000 3.853 15.595", "Si 3.850 1.928 14.234", "Si 3.850 5.777 14.235", "Si 0.000 1.928 14.234", "Si 0.000 5.778 14.234", "Si 5.775 1.927 12.873", "Si 5.775 5.777 12.874", "Si 1.925 1.927 12.873", "Si 1.925 5.777 12.874", "Si 5.775 3.852 11.513", "Si 5.775 0.002 11.513", "Si 1.925 0.002 11.513", "Si 1.925 3.852 11.513", "Si 3.850 3.850 10.153", "Si 3.850 0.000 10.153", "Si 7.700 0.000 10.153", "Si 7.700 3.850 10.153", "Si 3.850 1.925 8.796", "Si 3.850 5.775 8.796", "Si 0.000 1.925 8.796", "Si 0.000 5.775 8.796", "Si 5.775 1.925 7.435", "Si 5.775 5.775 7.435", "Si 1.925 1.925 7.435", "Si 1.925 5.775 7.435", "H 5.775 0.771 6.500", "H 5.775 3.079 6.500", "H 5.775 6.929 6.500", "H 5.775 4.621 6.500", "H 1.925 3.079 6.500", "H 1.925 0.771 6.500", "H 1.925 4.621 6.500", "H 1.925 6.929 6.500", "Si 2.503 0.457 43.244", "Si 2.191 3.413 42.902", "Si 4.037 0.150 38.207", "Si 5.508 4.362 40.157", "Si 4.369 4.125 49.252", "Si 5.080 4.545 43.106", "Si 2.013 3.015 51.055", "Si 2.470 4.147 39.978", "Si 6.377 7.444 40.085", "Si 1.561 7.623 50.669", "Si 7.018 1.248 45.543", "Si 1.193 6.640 45.684", "Si 6.255 0.644 50.595", "Si 7.571 4.039 44.654", "Si 5.582 0.017 43.004", "Si 5.006 1.425 47.889", "Si 6.701 3.592 51.201", "Si 0.070 3.739 38.158", "Si 3.050 6.673 48.126", "Si 1.749 7.223 40.291", "H 6.533 4.315 52.465", "H 2.274 3.100 52.499", "H 2.160 6.969 51.837", "H 5.153 7.504 51.079", "O 2.300 6.230 46.774", "O 3.147 3.852 50.273", "O 1.985 6.841 49.324", "O 1.953 0.068 41.785", "O 5.694 1.403 46.439", "O 6.261 2.039 51.434", "O 0.322 0.186 46.231", "O 2.261 3.235 41.296", "O 6.003 3.924 44.262", "O 5.458 6.111 43.092", "O 6.636 3.599 39.301", "O 7.649 7.562 50.820", "O 7.560 2.498 37.176", "O 2.856 0.152 39.306", "O 0.103 2.668 45.480", "O 6.081 0.992 49.020", "O 3.902 3.915 36.449", "O 7.693 7.671 36.447", "O 3.782 0.385 47.885", "O 0.258 7.572 39.765", "O 0.201 5.372 45.500", "O 6.602 0.662 44.080", "O 5.896 5.915 40.153", "O 3.508 4.247 43.390", "O 1.961 5.629 40.343", "O 6.090 0.429 41.524", "O 5.486 3.861 41.692", "O 0.554 3.650 50.724", "O 3.995 6.453 37.362", "O 2.066 1.465 50.578", "O 1.931 7.089 44.309", "O 3.784 1.404 37.243", "O 7.637 5.158 37.368", "O 4.124 5.525 48.493", "O 5.765 4.254 50.058", "O 0.829 4.162 43.343", "O 5.475 0.402 38.914", "O 4.458 2.914 48.187", "O 4.105 0.566 43.270", "O 1.557 3.595 38.774", "O 2.056 1.963 43.591", "O 4.027 4.136 39.540"], "doped": ["Si 3.912 2.382 35.933", "Si 3.977 5.482 36.028", "Si 7.684 1.541 35.885", "Si 0.009 6.063 35.995", "Si 5.779 1.913 34.525", "Si 5.821 5.791 34.575", "Si 1.953 2.083 34.699", "Si 1.985 5.678 34.794", "Si 5.834 3.867 33.201", "Si 5.750 7.693 33.187", "In 2.036 0.002 33.301", "Si 1.900 3.903 33.272", "Si 3.854 3.873 31.888", "Si 3.987 7.703 31.636", "Si -0.052 0.008 31.740", "Si 0.032 3.886 31.820", "Si 3.891 1.993 30.432", "Si 3.887 5.733 30.411", "Si 0.004 1.959 30.444", "Si -0.007 5.781 30.418", "Si 5.801 1.981 29.040", "Si 5.794 5.749 29.021", "Si 1.943 1.943 29.082", "Si 1.938 5.780 29.069", "Si 5.799 3.859 27.637", "Si 5.786 0.019 27.716", "Si 1.945 0.015 27.716", "Si 1.937 3.858 27.700", "Si 3.853 3.858 26.318", "Si 3.865 0.014 26.342", "Si 7.716 0.013 26.349", "Si 7.732 3.858 26.307", "Si 3.857 1.930 24.964", "Si 3.859 5.791 24.970", "Si 7.718 1.925 24.964", "Si 7.719 5.795 24.968", "Si 5.787 1.930 23.607", "Si 5.788 5.786 23.611", "Si 1.938 1.926 23.597", "Si 1.939 5.792 23.601", "Si 5.786 3.858 22.247", "Si 5.785 0.007 22.241", "Si 1.937 0.008 22.230", "Si 1.936 3.860 22.244", "Si 3.861 3.857 20.881", "Si 3.863 0.006 20.873", "Si 0.008 0.006 20.875", "Si 0.010 3.857 20.881", "Si 3.860 1.933 19.514", "Si 3.860 5.779 19.513", "Si 0.008 1.933 19.515", "Si 0.008 5.779 19.513", "Si 5.783 1.931 18.149", "Si 5.783 5.778 18.149", "Si 1.933 1.930 18.152", "Si 1.933 5.778 18.151", "Si 5.782 3.854 16.784", "Si 5.782 0.005 16.787", "Si 1.932 0.004 16.788", "Si 1.932 3.854 16.787", "Si 3.856 3.853 15.423", "Si 3.856 0.003 15.424", "Si 0.007 0.003 15.424", "Si 0.007 3.853 15.422", "Si 3.854 1.927 14.060", "Si 3.854 5.778 14.060", "Si 0.005 1.928 14.060", "Si 0.005 5.778 14.060", "Si 5.779 1.927 12.697", "Si 5.779 5.777 12.697", "Si 1.929 1.927 12.696", "Si 1.929 5.777 12.697", "Si 5.777 3.851 11.334", "Si 5.777 0.002 11.334", "Si 1.928 0.002 11.334", "Si 1.928 3.851 11.334", "Si 3.852 3.850 9.972", "Si 3.852 0.001 9.972", "Si 7.702 0.001 9.972", "Si 7.702 3.850 9.972", "Si 3.850 1.925 8.612", "Si 3.850 5.775 8.612", "Si 0.000 1.925 8.612", "Si 0.000 5.775 8.612", "Si 5.775 1.925 7.251", "Si 5.775 5.775 7.251", "Si 1.925 1.925 7.251", "Si 1.925 5.775 7.251", "H 5.775 0.771 6.317", "H 5.775 3.079 6.317", "H 5.775 6.929 6.317", "H 5.775 4.621 6.317", "H 1.925 3.079 6.317", "H 1.925 0.771 6.317", "H 1.925 4.621 6.317", "H 1.925 6.929 6.317", "Si 2.497 0.462 43.224", "Si 2.134 3.406 42.867", "Si 4.058 0.150 38.191", "Si 5.482 4.363 40.160", "Si 4.368 4.124 49.251", "Si 5.022 4.552 43.109", "Si 2.013 3.015 51.055", "Si 2.441 4.137 39.935", "Si 6.366 7.443 40.099", "Si 1.561 7.623 50.669", "Si 7.015 1.251 45.538", "Si 1.197 6.647 45.669", "Si 6.255 0.644 50.595", "Si 7.538 4.056 44.637", "Si 5.549 0.028 43.015", "Si 5.004 1.422 47.891", "Si 6.701 3.592 51.201", "Si 0.021 3.733 38.147", "Si 3.046 6.671 48.121", "Si 1.751 7.218 40.258", "H 6.533 4.315 52.465", "H 2.274 3.100 52.499", "H 2.160 6.969 51.837", "H 5.153 7.504 51.079", "O 2.296 6.231 46.767", "O 3.147 3.852 50.273", "O 1.984 6.841 49.322", "O 2.007 0.036 41.753", "O 5.697 1.400 46.443", "O 6.261 2.039 51.434", "O 0.340 0.203 46.216", "O 2.208 3.238 41.260", "O 5.963 3.959 44.269", "O 5.351 6.129 43.095", "O 6.630 3.599 39.333", "O 7.649 7.562 50.820", "O 7.463 2.477 37.188", "O 2.833 0.150 39.244", "O 0.076 2.684 45.459", "O 6.081 0.989 49.020", "O 4.144 3.911 36.499", "O 7.703 7.668 36.400", "O 3.782 0.381 47.883", "O 0.246 7.575 39.776", "O 0.197 5.385 45.479", "O 6.589 0.641 44.089", "O 5.866 5.919 40.150", "O 3.455 4.219 43.381", "O 1.942 5.623 40.284", "O 6.085 0.420 41.541", "O 5.448 3.874 41.700", "O 0.554 3.650 50.724", "O 4.067 6.451 37.352", "O 2.066 1.465 50.578", "O 1.942 7.087 44.293", "O 3.839 1.391 37.204", "O 7.545 5.155 37.363", "O 4.119 5.521 48.488", "O 5.765 4.254 50.058", "O 0.777 4.167 43.311", "O 5.469 0.423 38.940", "O 4.457 2.911 48.189", "O 4.095 0.643 43.282", "O 1.534 3.595 38.716", "O 1.976 1.950 43.540", "O 4.008 4.118 39.529"]}, "notes_on_the_results": {"warnings": ["The doped cell has a partly filled band. So its step includes the band bending in Si by any carriers that balance the dopant's charge, and isn't a change in the band offset."]}, "run_times": ["r²SCAN relaxation in our DFT code, 55 runs (162 to 163 atoms): 82 to 1,290 s each on 16 vCPUs (AMD EPYC).", "search of the dopant's sites with the learned potential PET-MAD (162 atoms): 505 s on 16 vCPUs (Intel Xeon).", "r²SCAN single point in our DFT code, 25 runs (2 to 162 atoms): 4 to 368 s each on 16 vCPUs (AMD EPYC).", "r²SCAN single point in our DFT code, 9 runs (162 to 648 atoms): 123 to 495 s each on 32 vCPUs (AMD EPYC).", "HSE06 single point in our DFT code, 4 runs (162 atoms): 122 to 192 s each on 32 vCPUs (AMD EPYC).", "HSE06 single point in our DFT code, 4 runs (162 atoms): 93 to 154 s each on 16 vCPUs (AMD EPYC).", "r²SCAN relaxation in our DFT code, 3 runs (648 atoms): 198 to 2,366 s each on 60 vCPUs (Intel Xeon).", "r²SCAN band edges of a bulk crystal in our DFT code, 2 runs (2 atoms): 4 to 5 s each on 16 vCPUs (AMD EPYC).", "HSE06 band edges of a bulk crystal in our DFT code (2 atoms): 6 s on 16 vCPUs (AMD EPYC)."]}